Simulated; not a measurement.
{"material": "amorphous SiO₂/largely crystalline HfO₂ with an oxide layer of 75% Yb and 25% Be", "family": "dipole layers between amorphous silica and largely crystalline hafnia", "design": {"dopant": "Be", "codopant": "Yb", "share": 75}, "added_cations_1e14_per_cm2": {"Be": 1.81, "Yb": 5.44}, "method": "Learned potentials made this structure. NEP89 quenched the two films, and PET-MAD relaxed them, and then, with every mass set to 25 u, melted the middle of the stack at 5000 K, held it at 3200 K for 4.5 ps, cooled it to 1400 K in 9 ps and then to 100 K, and relaxed it. r²SCAN in VASP at 420 eV (PAW, Γ point, dipole correction) then relaxed it for up to 12 steps, towards 0.12 eV/Å. Atoms tagged 0 stayed where the potentials put them, and those tagged 2 moved as one body. A threshold shift is the vacuum step of a blank, which is the same stack with a layer of HfO₂, less this stack's. The learned potential is poor for open 4f shells, so it melted Lu in place of Yb, and only the DFT relaxation tells the two apart. There Yb is trivalent, with its 4f electrons held in the core, so their levels are left out of the gap. Our DFT code has no PAW file of Eu, Gd or Yb with 4f in the core, so VASP calculated these cells. The undoped ones are our DFT code's.", "check_against_measurements": "This method missed its check: for six elements, differences between mean shifts were 0.32 V off, where 0.25 was allowed and predicting no change gives 0.44. That supports a large change's direction, and not its size. The other quantities are unchecked. No measured shift was compared for Be. No measured shift was compared for Yb.", "limits": "There is no silicon channel, gate metal or fixed charge, and the layer was put at the interface by hand. The potentials have no explicit long-range electrostatics. PET-MAD's energies favour large dipoles more than r²SCAN's do, so it probably exaggerates differences between layers. The slab's free faces can set its gap. The melt's height is fixed by an assumed volume for each oxide, which the added thickness mostly repeats.", "note": "This is one small glass. Its step scatters from glass to glass by 0.6 to 1.2 V, depending on the layer, so only the mean of many is a prediction. A state's shares are of its weight inside VASP's PAW spheres, and another division would give other shares.", "zero_of_the_shifts": "The blank only adds HfO₂ to HfO₂, which should shift nothing, yet its vacuum step lies 0.26 ± 0.05 V from that of the stack with no layer, for an unknown cause. So the zero of these shifts is unsure by about that much, and those from the blank were mostly more negative than the measured ones.", "threshold_shift_of_all_cells_V": {"mean": -0.31, "standard_error": 0.082, "cells": 125, "mean_from_the_stack_with_no_layer": -0.051}, "r2SCAN": {"vacuum_step_hafnia_less_silica_eV": -1.216, "slab_gap_eV": 4.025, "highest_filled_state_shares": {"O": 0.9, "Si": 0.0, "Hf": 0.01, "Be": 0.0, "Yb": 0.09}, "lowest_empty_state_shares": {"O": 0.14, "Si": 0.0, "Hf": 0.86, "Be": 0.0, "Yb": 0.0}, "threshold_shift_V": 0.299, "largest_force_left_eV_per_angstrom": 1.621, "dopants": {"Be": {"effective_coordination_number": 2.95, "oxygen_bond_angstrom": 1.567, "share_of_its_oxygens_on_Si": 0.67, "share_of_its_oxygens_on_Hf": 0.5}, "Yb": {"effective_coordination_number": 5.13, "oxygen_bond_angstrom": 2.191, "share_of_its_oxygens_on_Si": 0.38, "share_of_its_oxygens_on_Hf": 0.62}}, "Si_O_Si_bridges": 42, "oxygens_on_one_Si": 12, "O_O_bonds": 0}, "structure_from_the_learned_potentials": {"cell_angstrom": [10.5, 10.5, 29.0], "elements": "O O O O O O O O O O Si O O Si O Si O Si Si Si O O Si O Si Si O O O O O O O O O Si Si Si Si O O O O Si Si Si Si O O O O O O Si O Si Si Si O Si Si O O O Si O O O O O O O O O Hf O O Hf O O O O Hf Hf O Hf Hf O O O O O O O Hf Hf Hf O O O Hf O O O O Hf O O O O O Hf Hf O O O O Hf O O O Hf Hf O O Hf Hf O O O Hf O Hf O O Hf Hf O Hf O Hf O O O O Be Yb Yb O O O Yb O O O O Yb O O Yb Yb Be O", "tags": "1111110101100110011011001100011111101000000011001010110101000101010000002122121222221111211211111221122111122212122222112121221122222111112122111111111111111111111", "positions_angstrom": [[0.776, 4.243, 13.217], [10.446, 6.659, 13.727], [8.826, 9.75, 10.48], [0.994, 0.464, 10.319], [8.83, 2.944, 13.268], [6.109, 0.349, 13.553], [4.453, 9.65, 6.882], [0.612, 1.842, 14.024], [8.537, 1.467, 6.433], [10.196, 5.506, 11.236], [0.616, 5.734, 12.611], [7.376, 3.233, 5.12], [0.946, 4.693, 7.122], [3.671, 3.042, 12.446], [5.721, 0.223, 10.787], [6.876, 3.673, 9.044], [5.668, 2.308, 6.645], [5.128, 0.602, 12.253], [1.319, 2.098, 10.464], [7.638, 4.477, 6.161], [7.704, 4.563, 10.203], [6.969, 2.123, 9.542], [7.037, 1.801, 5.906], [3.736, 7.984, 8.941], [1.16, 1.056, 15.308], [10.168, 10.215, 9.664], [4.227, 7.091, 6.534], [0.634, 2.072, 6.714], [2.06, 8.692, 7.016], [7.482, 5.423, 13.793], [4.201, 4.589, 12.291], [4.591, 6.771, 11.066], [8.391, 7.127, 10.464], [0.083, 2.549, 11.404], [9.528, 5.212, 16.05], [10.15, 5.696, 7.146], [5.817, 10.204, 15.027], [1.544, 3.213, 7.452], [5.978, 0.838, 9.293], [6.539, 0.26, 5.529], [0.088, 8.867, 8.848], [5.784, 6.479, 8.511], [7.687, 3.846, 7.659], [4.573, 2.698, 7.771], [3.784, 6.176, 12.372], [5.105, 7.425, 9.675], [0.469, 8.68, 7.266], [9.09, 5.178, 6.021], [6.312, 8.449, 9.999], [5.279, 3.87, 8.686], [3.711, 10.49, 12.664], [10.352, 9.984, 6.49], [2.675, 2.492, 11.289], [7.739, 8.55, 10.826], [9.738, 0.863, 8.621], [10.402, 2.882, 13.008], [5.798, 6.813, 6.904], [8.995, 5.698, 10.159], [4.536, 1.378, 8.727], [9.944, 0.983, 7.02], [3.575, 8.362, 7.352], [6.193, 3.33, 14.862], [6.461, 5.6, 6.075], [3.337, 2.742, 13.951], [6.073, 9.755, 6.745], [5.141, 2.274, 12.136], [9.519, 5.755, 8.639], [6.605, 8.215, 6.593], [3.15, 3.108, 7.111], [6.627, 10.364, 8.161], [1.504, 2.949, 9.039], [10.481, 7.232, 6.749], [4.584, 1.358, 22.062], [7.862, 5.096, 18.075], [1.082, 8.079, 23.452], [1.079, 9.333, 21.869], [7.987, 10.43, 18.186], [6.331, 5.494, 22.351], [2.46, 1.596, 16.155], [1.084, 6.608, 22.064], [6.33, 4.12, 23.822], [8.078, 9.335, 21.869], [9.831, 5.496, 22.352], [4.584, 2.827, 23.453], [1.103, 5.1, 18.126], [0.979, 3.768, 19.729], [9.756, 1.21, 18.267], [1.344, 10.173, 18.143], [8.081, 6.61, 22.062], [0.891, 2.374, 18.255], [2.876, 2.825, 19.869], [1.085, 4.082, 21.872], [8.324, 7.542, 18.611], [6.381, 0.03, 20.174], [2.608, 6.405, 18.538], [1.283, 9.152, 19.816], [4.572, 3.905, 19.674], [2.833, 1.68, 23.879], [2.831, 4.121, 23.83], [7.4, 8.597, 12.368], [8.093, 3.786, 19.7], [9.827, 1.681, 23.879], [2.834, 6.931, 23.88], [6.348, 5.238, 20.192], [6.304, 2.702, 19.809], [4.669, 7.694, 16.033], [3.016, 7.974, 19.748], [6.331, 9.371, 23.827], [8.082, 1.363, 22.053], [4.582, 6.61, 22.06], [2.847, 10.468, 20.26], [9.829, 0.245, 22.352], [6.387, 6.549, 18.574], [6.33, 6.929, 23.879], [9.832, 6.931, 23.878], [4.588, 9.334, 21.867], [4.579, 4.082, 21.871], [2.831, 0.245, 22.352], [4.507, 6.887, 13.684], [9.692, 2.557, 19.995], [1.081, 1.358, 22.069], [4.648, 9.228, 19.723], [4.583, 8.079, 23.451], [8.14, 2.459, 17.932], [2.832, 9.372, 23.821], [8.082, 2.829, 23.448], [6.341, 1.251, 18.324], [4.48, 5.501, 18.357], [8.082, 4.087, 21.866], [6.336, 1.678, 23.876], [8.081, 8.08, 23.453], [9.83, 4.123, 23.823], [6.334, 0.242, 22.351], [2.712, 5.272, 20.24], [10.059, 7.523, 16.265], [9.776, 6.195, 17.874], [7.977, 9.176, 19.745], [2.761, 7.4, 16.615], [1.082, 2.831, 23.456], [4.623, 0.141, 18.329], [2.832, 5.493, 22.356], [9.827, 9.372, 23.824], [6.491, 8.75, 15.272], [5.102, 8.114, 17.891], [5.976, 0.853, 16.145], [3.136, 10.074, 14.025], [7.49, 4.65, 15.877], [2.802, 1.337, 18.345], [4.235, 9.634, 15.107], [1.724, 10.079, 14.722], [9.872, 10.173, 20.037], [4.47, 2.459, 15.692], [4.699, 2.735, 17.837], [10.418, 0.636, 16.307], [6.119, 6.295, 16.274], [9.772, 5.18, 20.029], [6.94, 3.592, 12.943], [2.159, 6.284, 12.272], [0.738, 7.594, 18.632], [1.078, 8.872, 16.459], [6.687, 7.286, 13.704], [10.028, 6.402, 15.168], [6.281, 7.976, 20.061]]}, "structure_after_r2SCAN": {"cell_angstrom": [10.5, 10.5, 29.0], "elements": "O O O O O O O O O O Si O O Si O Si O Si Si Si O O Si O Si Si O O O O O O O O O Si Si Si Si O O O O Si Si Si Si O O O O O O Si O Si Si Si O Si Si O O O Si O O O O O O O O O Hf O O Hf O O O O Hf Hf O Hf Hf O O O O O O O Hf Hf Hf O O O Hf O O O O Hf O O O O O Hf Hf O O O O Hf O O O Hf Hf O O Hf Hf O O O Hf O Hf O O Hf Hf O Hf O Hf O O O O Be Yb Yb O O O Yb O O O O Yb O O Yb Yb Be O", "tags": "1111110101100110011011001100011111101000000011001010110101000101010000002122121222221111211211111221122111122212122222112121221122222111112122111111111111111111111", "positions_angstrom": [[0.341, 4.014, 13.155], [10.591, 6.467, 13.701], [8.778, 9.71, 10.523], [0.936, 0.41, 10.346], [8.467, 2.624, 12.975], [5.699, -0.2, 13.287], [4.453, 9.65, 6.882], [0.307, 1.492, 13.476], [8.537, 1.467, 6.433], [10.281, 5.455, 11.14], [0.65, 5.472, 12.547], [7.376, 3.233, 5.12], [0.946, 4.693, 7.122], [3.51, 3.082, 12.3], [5.576, 0.183, 10.705], [6.876, 3.673, 9.044], [5.668, 2.308, 6.645], [4.765, 0.356, 12.095], [1.172, 2.056, 10.378], [7.638, 4.477, 6.161], [7.692, 4.559, 10.201], [6.942, 2.132, 9.606], [7.037, 1.801, 5.906], [3.736, 7.984, 8.941], [0.728, 0.685, 14.803], [10.103, 10.183, 9.682], [4.227, 7.091, 6.534], [0.634, 2.072, 6.714], [2.06, 8.692, 7.016], [7.482, 5.129, 13.668], [4.415, 4.404, 11.877], [4.448, 6.732, 10.974], [8.441, 7.101, 10.456], [-0.189, 2.571, 11.082], [9.45, 4.658, 15.789], [10.15, 5.696, 7.146], [5.219, 9.888, 14.776], [1.544, 3.213, 7.452], [5.978, 0.838, 9.293], [6.539, 0.26, 5.529], [0.088, 8.867, 8.848], [5.784, 6.479, 8.511], [7.687, 3.846, 7.659], [4.573, 2.698, 7.771], [3.895, 5.952, 12.264], [5.095, 7.413, 9.687], [0.469, 8.68, 7.266], [9.09, 5.178, 6.021], [6.302, 8.379, 10.181], [5.279, 3.87, 8.686], [3.274, 10.322, 12.357], [10.352, 9.984, 6.49], [2.48, 2.472, 11.24], [7.76, 8.456, 10.978], [9.738, 0.863, 8.621], [10.039, 2.669, 12.697], [5.798, 6.813, 6.904], [9.011, 5.672, 10.152], [4.536, 1.378, 8.727], [9.944, 0.983, 7.02], [3.575, 8.362, 7.352], [5.773, 3.217, 14.44], [6.461, 5.6, 6.075], [2.949, 3.411, 13.734], [6.073, 9.755, 6.745], [4.781, 2.009, 12.293], [9.519, 5.755, 8.639], [6.605, 8.215, 6.593], [3.15, 3.108, 7.111], [6.627, 10.364, 8.161], [1.504, 2.949, 9.039], [10.481, 7.232, 6.749], [4.096, 1.009, 21.43], [7.477, 4.802, 17.627], [0.594, 7.73, 22.82], [0.591, 8.984, 21.237], [7.462, 10.202, 17.593], [5.842, 5.146, 21.72], [2.112, 1.257, 15.487], [0.596, 6.258, 21.432], [5.842, 3.771, 23.19], [7.59, 8.986, 21.237], [9.343, 5.147, 21.72], [4.095, 2.478, 22.822], [0.756, 4.751, 17.668], [0.564, 3.379, 19.134], [9.154, 0.985, 17.576], [1.144, 9.574, 17.287], [7.593, 6.261, 21.43], [0.439, 1.914, 17.731], [2.39, 2.434, 19.277], [0.596, 3.733, 21.24], [7.909, 7.216, 18.185], [5.862, -0.294, 19.587], [2.273, 6.07, 17.935], [0.787, 8.829, 19.094], [4.057, 3.56, 19.093], [2.345, 1.331, 23.248], [2.343, 3.772, 23.198], [7.598, 8.343, 12.559], [7.579, 3.466, 19.153], [9.338, 1.332, 23.247], [2.345, 6.582, 23.248], [5.845, 4.905, 19.608], [5.847, 2.374, 19.223], [4.258, 7.224, 15.461], [2.439, 7.589, 19.28], [5.843, 9.022, 23.195], [7.594, 1.014, 21.422], [4.093, 6.261, 21.428], [2.313, 10.121, 19.616], [9.341, -0.104, 21.721], [5.947, 6.226, 18.03], [5.842, 6.58, 23.247], [9.343, 6.582, 23.246], [4.099, 8.985, 21.235], [4.09, 3.734, 21.239], [2.343, -0.104, 21.72], [4.637, 6.557, 13.585], [9.138, 2.251, 19.303], [0.592, 1.009, 21.437], [4.111, 8.807, 19.133], [4.095, 7.73, 22.82], [7.585, 2.264, 17.16], [2.344, 9.023, 23.189], [7.593, 2.48, 22.816], [5.772, 0.918, 17.787], [4.036, 5.017, 17.695], [7.593, 3.738, 21.234], [5.848, 1.329, 23.245], [7.592, 7.731, 22.821], [9.342, 3.774, 23.191], [5.846, -0.106, 21.719], [2.347, 4.899, 19.644], [9.157, 7.126, 15.669], [9.364, 5.819, 17.511], [7.488, 8.904, 19.137], [2.293, 6.862, 15.914], [0.593, 2.482, 22.824], [4.177, -0.309, 17.727], [2.344, 5.144, 21.725], [9.338, 9.023, 23.192], [5.986, 8.6, 15.398], [4.293, 7.492, 17.473], [5.311, 0.7, 15.677], [2.655, 9.724, 13.623], [7.389, 3.974, 15.615], [2.349, 0.908, 17.711], [3.709, 9.143, 14.668], [1.21, 9.676, 14.248], [9.42, 9.835, 19.341], [4.002, 2.458, 15.244], [4.162, 2.331, 17.364], [9.915, 0.475, 15.77], [5.982, 6.052, 15.926], [9.328, 4.861, 19.476], [6.66, 3.592, 12.583], [2.247, 5.832, 12.281], [0.306, 7.24, 17.887], [0.547, 8.174, 15.727], [7.381, 7.184, 14.324], [9.746, 5.843, 14.836], [5.811, 7.706, 19.425]]}, "run_times": ["melt and quench of 2 cells with the learned potential PET-MAD, 64 runs (163 atoms): 3,358 to 9,322 s each on 4 vCPUs (AMD EPYC).", "r²SCAN relaxation in VASP, 128 runs (163 atoms): 1,114 to 22,033 s each on 16 vCPUs (AMD EPYC, Intel Xeon).", "HSE06 single point in VASP, 4 runs (163 atoms): 1,211 to 2,397 s each on 16 vCPUs (AMD EPYC, Intel Xeon)."]}